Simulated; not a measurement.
{"formula": "Mg2ZnCl6", "space_group": "P-31m", "property": "effective masses", "method": {"name": "r²SCAN+rVV10 without spin–orbit coupling or phonons, as the bare bands' conductivity masses, averaged over each edge's carriers at 300 K", "program": "The DFT code and BoltzTraP2 26.3.1", "known_error": "In our tests against HSE06 with spin–orbit coupling, r²SCAN's mean masses were 8% off for the electrons of 12 semiconductors and 13% off for the holes of nine, which were mostly too light."}, "notes": ["A carrier's mass is the harmonic mean over directions.", "The distance to the next band is the least at one k-point, among the states within 0.1 eV of the edge.", "The remaining notes are on the crystal's structure and ground state.", "The gap of a halide in r²SCAN+rVV10 is typically 25 to 35% too narrow, by our tests."], "caution": "Some of these results are doubtful; see the notes after them.", "values": {"electron_mass_mₑ": 0.54, "electron_masses_by_direction_mₑ": {"in the ab plane": 0.53, "along c": 0.57}, "electron_density_of_states_mass_mₑ": 0.52, "effective_density_of_conduction_states_at_300_K_per_cm3": 9.4e+18, "conduction_bottom_at": "Γ", "distance_to_the_next_conduction_band_eV": 1.68, "hole_mass_mₑ": 2.9, "hole_masses_by_direction_mₑ": {"in the ab plane": 3.4, "along c": 2.1}, "hole_density_of_states_mass_mₑ": 8.7, "effective_density_of_valence_states_at_300_K_per_cm3": 6.4e+20, "valence_top_at": "M", "distance_to_the_next_valence_band_eV": 0.0}, "structure": {"cell": {"a": 6.22, "c": 5.829}, "sites": [["Mg", "2c", "1/3", "2/3", 0], ["Zn", "1a", 0, 0, 0], ["Cl", "6k", 0.3293, 0, 0.2349]], "relaxed_in": "r²SCAN+rVV10", "starting_structure": "a calculated one from the Alexandria database"}, "ground_state": {"method": "r²SCAN+rVV10", "program": "dft", "energy_above_hull_meV_per_atom": 9, "magnetic_order": "none"}, "notes_on_the_results": {"notes": ["HSE06 puts the valence top at Γ, so the holes' masses may differ from these."]}, "run_times": {"this_property": ["r²SCAN+rVV10 single point with band energies (9 atoms, 4×4×4 k-mesh, bands at 44 k-points): 8 s on 4 vCPUs (AMD EPYC).", "r²SCAN+rVV10 single point with band energies, 4 runs (9 atoms, 4×4×4 k-mesh): from 7 s (bands at 271 k-points) to 13 s (bands at 320 k-points) on 16 vCPUs, summing to 38 s.", "BoltzTraP2, band interpolation and Boltzmann transport (9 atoms, 6 bands, 532 irreducible k-points): 8 s on 4 vCPUs (AMD EPYC).", "Together these used 11 vCPU-minutes."]}}